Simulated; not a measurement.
{"formula": "Ba2Cu2VF12", "space_group": "P-1", "property": "magnetic ordering temperature, exchange couplings and magnons", "method": {"name": "r²SCAN+U (U = 3 eV on Cu and 1 eV on V) fit to collinear orders' energies, with a classical Monte Carlo", "program": "The DFT code and UppASD 6.0.2", "known_error": "On oxides and fluorides with a U it was mostly too low, and came within a quarter of the measured ordering temperature for 7 of 9 in our first test but only 1 of 11 in a second, where it gave 0.1 to 2 times the measured one, and it was far too high for a ferromagnetic iodide."}, "notes": ["These values belong to the calculated collinear order, which may well not be the real one, and another order would have others.", "The couplings are from the energies of collinear orders, with the relaxed crystal held. 28 runs were made, in cells of up to 34 atoms. The k-meshes have 20 to 45 points.", "The Curie–Weiss temperature is much rougher than an ordering temperature, and can have the wrong sign where couplings compete.", "With the same couplings, quantum spins S would have mean-field and Curie–Weiss temperatures (S + 1)/S times as large as these classical ones.", "With a U the couplings and magnons may still be too strong. Classical spins order too low, which can hide that in the temperature.", "The remaining notes are on the crystal's structure and ground state.", "In our tests on five chlorides and bromides, the gap in r²SCAN with a U was up to 1.5 eV too narrow. We have tested no fluoride, whose gap may be several eV too narrow.", "r²SCAN+U can choose the wrong magnetic order, or give one to a crystal that really has none."], "caution": "The crystal's structure or ground state is in some doubt; see the notes after the results.", "values": {"neel_temperature_K": null}, "structure": {"cell": {"a": 5.328, "b": 7.045, "c": 7.298, "alpha": 65.52, "beta": 69.27, "gamma": 72.14}, "sites": [["Ba", "2i", 0.2247, 0.2882, 0.2881], ["Cu", "2i", 0.4497, 0.7141, 0.3313], ["V", "1a", 0, 0, 0], ["F", "2i", 0.0325, 0.7409, -0.0044], ["F", "2i", 0.0878, 0.8826, 0.2585], ["F", "2i", 0.2307, 0.4557, 0.5607], ["F", "2i", 0.3254, 0.8474, 0.5323], ["F", "2i", 0.369, 1.0002, 0.8625], ["F", "2i", 0.4639, 0.4122, 0.8679]], "relaxed_in": "r²SCAN+U (U = 3 eV on Cu and 1 eV on V)", "starting_structure": "a calculated one from the Materials Project"}, "ground_state": {"method": "r²SCAN+U", "program": "dft", "energy_above_hull_meV_per_atom": 7, "magnetic_order": "antiferromagnetic", "kind_of_order_is_decided_in_this_method": false}, "notes_on_the_results": {"notes": ["Without a U, this fit gave KCuF₃ five times its measured temperature, so with spins on Cu none of the figures below is given as a value.", "They are fitted to E = −Σ J e·e over pairs of unit vectors, so a positive J favours parallel spins. There are 16 couplings, out to 7.0 Å, which take in those of longer bonds. Of the couplings, 6 are too small to tell from none, and taken as none. The fit has no separate term for one bond within that reach. The fit misses the energies by 0.01 meV per spin, where those energies span 6.5 meV per spin. The spins are Cu 1.0 and V 1.0 μB, by the orders' net moments.", "The chief couplings in meV, each with the first atom's number of such neighbours and how their spins lie: Cu–Cu +0.13 (1 at 3.04 Å, parallel), −0.03 (1 at 4.82 Å, parallel), −0.09 (1 at 5.70 Å, parallel), −0.16 (1 at 5.77 Å, opposed), −0.22 (1 at 6.48 Å, opposed); Cu–V −4.32 (1 at 3.57 Å, opposed), −0.36 (1 at 3.61 Å, opposed), −0.01 (1 at 5.80 Å, opposed), +0.01 (1 at 5.98 Å, parallel); V–V +0.15 (2 at 5.33 Å, parallel).", "All of one atom's couplings add up to: Cu +5.09, V +9.70 meV. In such a sum each counts as positive where it favours this order. In the model, parallel spins lie 6.5 meV per spin above this order, with the structure held.", "In the model this order is stable against every small turn, so no spiral, canting or other order lies lower.", "In a classical Monte Carlo (UppASD) it orders at 5.6 K, against 27 K in mean field. The Curie–Weiss temperature is −25 K.", "Magnons, by UppASD's linear spin-wave theory without anisotropy: their band is 15 meV wide, and long waves travel at 1.9 km/s in the fastest direction and 0.83 in the slowest.", "The remaining notes are on the crystal's structure and ground state.", "The magnetic order is undecided, since the lowest states are too close to rank with confidence."]}, "run_times": {"this_property": ["r²SCAN+U single point, 28 runs (spin-polarised): from 11 s (17 atoms, 45 k-points) to 39 s (34 atoms, 30 k-points) on 16 vCPUs (AMD EPYC), summing to 11 min.", "UppASD, classical Heisenberg Monte Carlo temperature scan with the model's ground state and spin waves (6 spins and 28 couplings per cell, supercells of some thousands of spins): 13 s on 16 vCPUs (Intel Xeon).", "Together these used 2.9 vCPU-hours."]}}